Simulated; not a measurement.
{"formula": "MnCoRuZn", "space_group": "F-43m", "property": "altermagnetism and spin splitting", "method": {"name": "r²SCAN", "program": "dft", "known_error": "Its classing of a given order agreed with a second analysis for all 137 antiferromagnets in our tests, so it is as sure as the calculated order and structure."}, "notes": ["The remaining notes are on the crystal's structure and ground state.", "r²SCAN puts the magnetic metals Cr, Fe and Co too low in energy beside many of their compounds, so one that has been made can seem unstable, most of all where that element is among its competing phases.", "r²SCAN can give a metal moments that are too large, or that the real one lacks, and can choose the wrong order."], "caution": "The crystal's structure or ground state is in some doubt; see the notes after the results.", "structure": {"cell": {"a": 5.866}, "sites": [["Mn", "4a", 0, 0, 0], ["Co", "4c", 0.25, 0.25, 0.25], ["Ru", "4d", 0.75, 0.75, 0.75], ["Zn", "4b", 0.5, 0.5, 0.5]], "relaxed_in": "r²SCAN", "starting_structure": "a calculated one from the Open Quantum Materials Database"}, "values": {"is_altermagnet": false, "largest_spin_moment_within_a_sphere_μB": 3.18}, "ground_state": {"method": "r²SCAN", "program": "dft", "energy_above_hull_meV_per_atom": 137, "magnetic_order": "antiferromagnetic"}, "notes_on_the_results": {"notes": ["In the calculated order, spins are opposed in 1/4 of the Co–Mn pairs at 2.54 Å. The real crystal's pattern can be another.", "It isn't an altermagnet, since a translation takes one spin's atoms to the other's, which makes the two spins' bands the same at every k-point. None of the orders that were searched is one.", "The remaining notes are on the crystal's structure and ground state.", "In its magnetic order, a distortion strains the crystal by up to 0.9% and shifts atoms by up to 0.03 Å, which is averaged out in the structure that is given."]}}